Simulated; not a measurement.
{"formula": "K3NpSb2Se6", "space_group": "C2/m", "property": "Bader charges", "method": {"name": "r²SCAN+rVV10, with Bader's analysis of the density", "program": "our DFT code", "known_error": "In our tests on over 100 crystals, our DFT code's and VASP's mean charges of an element differed by 0.01 e in the median, and by about 0.3 e at most, in perchlorates, where our DFT code's match a calculation with all the electrons."}, "notes": ["A Bader charge is not an oxidation state: in a salt it's usually smaller, and in an alloy it also counts how the atoms share the space.", "Our own script averages the atoms' charges, and gives any maximum of the density on a bond between two like atoms of a non-metal or metalloid to those atoms.", "The values leave out spin–orbit coupling.", "The remaining notes are on the crystal's structure and ground state.", "A partly filled 5f shell has several states in r²SCAN, and a calculation can end in one that is up to 0.1 eV per atom above the lowest, with another gap and another ranking of the magnetic orders.", "The ground state's moments on neptunium are the spins alone, without the orbital moments that spin–orbit coupling brings. The real moments on neptunium, and their order, may be quite different, or they may vanish.", "r²SCAN puts the filled 5f levels of neptunium too high and the empty ones too low, so the real gap may be much wider than r²SCAN's.", "With spin–orbit coupling a gap in r²SCAN+rVV10 is usually too narrow, so it needn't be nearer the real one than the gap without.", "r²SCAN+rVV10 can choose the wrong magnetic order, or give one to a crystal that really has none."], "caution": "The crystal's structure or ground state is in some doubt; see the notes after the results.", "structure": {"cell": {"a": 7.324, "b": 12.686, "c": 7.966, "beta": 107.85}, "sites": [["K", "2a", 0, 0, 0], ["K", "4g", 0, 0.3336, 0], ["Np", "2d", 0, 0.5, 0.5], ["Sb", "4h", 0, 0.1668, 0.5], ["Se", "4i", 0.2322, 0, 0.711], ["Se", "8j", 0.2394, 0.3309, 0.711]], "relaxed_in": "r²SCAN+rVV10", "starting_structure": "a calculated one from the Alexandria database"}, "values": {"mean_charges_e": {"K": 0.79, "Np": 1.79, "Sb": 1.07, "Se": -1.05}, "mean_basin_volumes_Å3": {"K": 21.5, "Np": 22.6, "Sb": 22.6, "Se": 36.7}}, "ground_state": {"method": "r²SCAN+rVV10", "program": "our DFT code", "energy_above_hull_meV_per_atom": 16, "magnetic_order": "antiferromagnetic"}, "notes_on_the_results": {"notes": ["The remaining notes are on the crystal's structure and ground state.", "The ground state's band edges weren't searched for again with spin–orbit coupling, so its gap with that may be too wide."]}, "run_times": {"this_property": ["Our DFT code, r²SCAN+rVV10 single point with Bader charges (24 atoms, 60 k-points, spin-polarised): 9.6 min on 16 vCPUs (Intel Xeon)."]}}